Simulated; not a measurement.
{"formula": "MgTi2In3", "space_group": "P4/mmm", "property": "Bader charges", "method": {"name": "r²SCAN, with Bader's analysis of the density", "program": "our DFT code", "known_error": "In our tests on over 100 crystals, our DFT code's and VASP's mean charges of an element differed by 0.01 e in the median, and by about 0.3 e at most, in perchlorates, where our DFT code's match a calculation with all the electrons."}, "notes": ["Sites are numbered by element in the order of the structure's list, and are given only where an element's atoms differ by 0.05 e or more.", "A Bader charge is not an oxidation state: in a salt it's usually smaller, and in an alloy it also counts how the atoms share the space.", "Our own script averages the atoms' charges, and gives any maximum of the density on a bond between two like atoms of a non-metal or metalloid to those atoms.", "Electrons between the atoms, as in an electride, count as an atom's unless the density has a maximum there."], "caution": "The crystal's structure or ground state is in some doubt; see the notes after the results.", "structure": {"cell": {"a": 3.04, "c": 13.005}, "sites": [["Mg", "1a", 0, 0, 0], ["Ti", "2g", 0, 0, 0.3404], ["In", "1d", 0.5, 0.5, 0.5], ["In", "2h", 0.5, 0.5, 0.1782]], "relaxed_in": "r²SCAN", "starting_structure": "a calculated one from the Alexandria database"}, "values": {"mean_charges_e": {"Mg": 1.49, "Ti": 0.86, "In": -1.07}, "charges_of_unlike_sites_e": {"In1": -0.9, "In2": -1.16}, "mean_basin_volumes_Å3": {"Mg": 7.4, "Ti": 14.1, "In": 28.2}}, "ground_state": {"method": "r²SCAN", "program": "our DFT code", "energy_above_hull_meV_per_atom": 44, "magnetic_order": "antiferromagnetic"}, "notes_on_the_results": {"notes": ["The remaining notes are on the crystal's structure and ground state.", "Only some starts reach its moments, and DFT often gives such a metal moments that the real one lacks, so this one's may not be real."]}, "run_times": {"this_property": ["Our DFT code, r²SCAN single point with Bader charges (6 atoms, 768 k-points, spin-polarised): 83 s on 4 vCPUs (AMD EPYC)."]}}